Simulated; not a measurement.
{"formula": "NbW2Si6", "space_group": "C222", "property": "optical response and colour of a metal", "method": {"name": "r²SCAN", "program": "dft", "known_error": "In our tests on 21 metals, its reflectance near 633 nm missed the measured one by 4 percentage points in the median, but by 19 to 28 in copper, TiN and AuAl₂, and in an earlier test by 38 in VN."}, "notes": ["The spectrum is that of independent particles, without local fields or spin–orbit coupling. The free electrons' damping isn't calculated, but taken as 0.1 eV. The transitions between bands are smeared by 0.1 eV, and their lifetimes, which would smooth peaks and dips, are left out.", "A reflectance is a flat surface's at normal incidence, and the colour is that of its mirror reflection in daylight. They and ε are means over polarisations. The film is free-standing and has that mean ε, and the sunlight is AM1.5G. The sphere is far smaller than the wavelength, and a value for a range is a mean over photon energy.", "The lowest plasmon is taken as the first energy at which ε₁ rises through zero with an ε₂ under 2, or under 5 if that zero is sharp."], "values": {"unscreened_plasma_energy_of_free_electrons_eV": 2.96, "least_unscreened_plasma_energy_over_polarisations_eV": 2.24, "polarisation_of_plasmon_and_onset": "along c", "lowest_plasmon_eV": null, "interband_onset_eV": null, "reflectance_percent": {"450 nm": 51, "550 nm": 53, "633 nm": 52, "650 nm": 52}, "permittivity_at_633_nm": {"ε1": 25, "ε2": 21}, "interband_ε2": {"0.5 eV": 20, "0.75 eV": 14, "1 eV": 8.9, "1.25 eV": 5.0, "1.5 eV": 11, "2 eV": 22, "3 eV": 21, "5 eV": 22}, "colour_CIELAB": {"L*": 78, "a*": -1, "b*": 2, "C*": 2}, "sunlight_absorbed_by_an_opaque_piece_percent": 51, "daylight_through_a_10_nm_film_percent": 16, "width_of_hyperbolic_range_eV": 0.22, "absorption_of_a_small_sphere_in_water_um2_per_um3": {"400 to 700 nm": 6.6, "700 to 1350 nm": 2.2}, "mean_interband_ε2_from_800_to_2500_nm": 11}, "structure": {"cell": {"a": 4.682, "b": 8.051, "c": 6.541}, "sites": [["Nb", "2a", 0, 0, 0], ["W", "4k", 0.25, 0.25, 0.6647], ["Si", "4g", 0, 0.3383, 0], ["Si", "8l", 0.2424, 0.4186, 0.3343]], "relaxed_in": "r²SCAN", "starting_structure": "a calculated one from the Alexandria database"}, "ground_state": {"method": "r²SCAN", "program": "dft", "energy_above_hull_meV_per_atom": 45, "magnetic_order": "none"}, "notes_on_the_results": {"notes": ["The free electrons' plasma energy is 2.96 eV (2.2 along a, 2.3 along b and 4.0 along c). The plasmon is given for light polarised along c, where the crystal conducts best. That polarisation's ε₁ first rises through zero at 0.95 eV, but with an ε₂ of 5.2 that is too damped to count as a plasmon. That polarisation has no plasmon up to 22 eV.", "Up to 8 eV, the mean ε₂ of the transitions between bands has local peaks of 22 at 0.6 eV, 26 at 2.4 eV and 24 at 5.3 eV. For light polarised along c, the ε₂ of the transitions between bands is already over 1 at 0.3 eV, the lowest energy that is looked at, so no onset is given.", "Between 0.5 and 5 eV, a small sphere of it in water absorbs with its most prominent peak at 0.91 eV, where its cross-section for each volume is 6.9 μm² per μm³ and ε is −2.9 + 5.7i for the polarisation that absorbs most. By 5 eV that cross-section has risen further, to 21. The sphere's plasmon needs ε₁ near −3.5 and a small ε₂.", "From 0.64 eV to 0.86 eV the crystal is hyperbolic: ε₁ is negative for one polarisation and positive for another, and in both larger in size than ε₂. The loss matters least at 0.82 eV, where ε is 19 + 14i along a, 18 + 15i along b and −12 + 8.8i along c. Its lower end is set by the negative ε₁, and just beyond it ε is −30 + 30i along c. Its upper end is set by the negative ε₁, and just beyond it ε is −6.4 + 6.7i along c."]}, "run_times": {"this_property": ["r²SCAN single point with independent-particle optics (9 atoms, 480 k-points, 240-point k-mesh for the optics, 87 bands, k·p interpolation between the k-points): 72 s on 4 vCPUs (AMD EPYC)."]}}